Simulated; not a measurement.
{"formula": "La2ZnSnBi3", "space_group": "P-4m2", "property": "orbital make-up of the electronic states", "method": {"name": "r²SCAN+rVV10, with Löwdin's projections of the states", "program": "our DFT code", "known_error": "In our tests on 61 crystals, our DFT code and VASP agreed within 0.05 eV on a centre and 1 point on a share nine times in ten, but another choice of orbitals often changes a share by 10 to 60% of itself, and typically moves a centre by 0.1 eV, or by 0.3 for an early metal's d and 0.7 for a metal's p."}, "notes": ["Our DFT code projects the states on free atoms' orbitals, made orthogonal by Löwdin's method, and our own script averages over energy, so counts and shares are approximate.", "A shell's centre is the mean energy of the middle 80% of its filled states, over all its element's atoms, and its marks are the means around their 10% and 90% points. Its count includes its share of the bonds, so a formally empty shell has one too.", "In our tests against measurement (in arXiv:1505.05245 and arXiv:2007.11150), r²SCAN put the d states of Zn and Cd 1.6 to 3.2 eV too high.", "Energies are from the Fermi level, and states are counted down to −12 eV, or −17 for La 5d, Zn 3d, Sn 5s, Sn 5p, Bi 6s and Bi 6p. A shell may have gaps between its marks, so its centre is a mean and needn't be a level. Weight in a distant band can pull a mark far out, and the centre too.", "Densities of states are of both spins, and are converged to about 5%, except beside narrow peaks and in dips. Those at the Fermi level are averaged over about 0.1 eV, so beside a steep edge they take in its tail.", "The rest of the states lies in shells that aren't named, such as most elements' outer s, or in no orbital, as between the atoms. Most metals' empty p shells aren't projected on, so their neighbours' counts and shares take in part of that weight.", "The d shell of La is wide enough to take in part of the neighbours' states, so its weight in the filled states and at the Fermi level can be too high.", "The f shell of La is empty in the free atom, so its count is mixed in from other states, and its weight in the filled states and at the Fermi level depends much on the projection.", "These states are calculated without spin–orbit coupling, which would split Bi 6p and Sn 5p."], "structure": {"cell": {"a": 4.548, "c": 10.096}, "sites": [["La", "2g", 0, 0.5, 0.2419], ["Zn", "1a", 0, 0, 0], ["Sn", "1c", 0.5, 0.5, 0.5], ["Bi", "1d", 0, 0, 0.5], ["Bi", "2g", 0, 0.5, 0.8454]], "relaxed_in": "r²SCAN+rVV10", "starting_structure": "a calculated one, made by putting other elements into a structure from the Materials Project or the Crystallography Open Database and relaxing it with the learned potential PET-OMat"}, "values": {"filled_shells": {"La 5d": {"electrons_per_atom": 2.2, "centre_eV": null, "lower_mark_eV": null, "upper_mark_eV": -0.4}, "La 4f": {"electrons_per_atom": 0.2, "centre_eV": -1.17, "lower_mark_eV": -4.4, "upper_mark_eV": -0.2}, "Zn 3d": {"electrons_per_atom": 9.9, "centre_eV": -7.66, "lower_mark_eV": -7.8, "upper_mark_eV": -7.5}, "Sn 5s": {"electrons_per_atom": 1.5, "centre_eV": -6.63, "lower_mark_eV": -8.2, "upper_mark_eV": -2.9}, "Sn 5p": {"electrons_per_atom": 2.5, "centre_eV": -1.84, "lower_mark_eV": -6.1, "upper_mark_eV": -0.3}, "Bi 6s": {"electrons_per_atom": 1.7, "centre_eV": -10.77, "lower_mark_eV": -11.2, "upper_mark_eV": -7.9}, "Bi 6p": {"electrons_per_atom": 3.6, "centre_eV": -2.12, "lower_mark_eV": -4.7, "upper_mark_eV": -0.7}}, "states_at_the_fermi_level_per_eV_per_atom": 0.41, "mean_states_per_eV_per_atom_in_ranges_from_the_fermi_level": {"−1.5 to 0 eV": 0.73, "−0.3 to 0 eV": 0.55, "0 to 0.3 eV": 0.34, "0 to 1.5 eV": 0.33}, "shares_at_the_fermi_level_percent": {"Bi 6p": 42, "La 5d": 22, "Sn 5p": 20, "La 4f": 7, "Sn 5s": 3, "Bi 6s": 1, "the rest": 4}, "states_at_the_fermi_level_per_eV_per_atom_of_its_element": {"La 5d": 0.31, "La 4f": 0.099, "Zn 3d": 0.009, "Sn 5s": 0.073, "Sn 5p": 0.58, "Bi 6s": 0.011, "Bi 6p": 0.4}}, "ground_state": {"method": "r²SCAN+rVV10", "program": "our DFT code", "energy_above_hull_meV_per_atom": 46, "magnetic_order": "none"}, "notes_on_the_results": {"notes": ["Part of La 5d lies far down, among the s bands, which pull its lower mark down to −8.1 eV, and can pull its centre too, which comes out at −2.13 eV, so neither is given as a value.", "Within 1.5 eV of the Fermi level the density of states, per eV and atom and averaged over about 0.1 eV, is highest (1.09) at −1.40 eV. It stays above half of that from −2.78 to −0.12 eV, which reaches beyond those 1.5 eV. Within 1.5 eV of the Fermi level it is lowest (0.18) at +0.45 eV."]}, "run_times": {"this_property": ["Our DFT code, r²SCAN+rVV10 single point with density of states (7 atoms, 256 k-points, 1,575-point k-mesh for the density of states): 25 s on 16 vCPUs (AMD EPYC)."]}}